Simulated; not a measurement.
{"material": "amorphous In₀.₈Nb₀.₂O₁.₇ on Si", "family": "amorphous insulators on silicon, germanium and other cubic channels", "design": {"channel": "Si", "host": "In", "guest": "Nb", "share": 0.2, "nitrogen": 0}, "what": "band alignment of amorphous In₀.₈Nb₀.₂O₁.₇ and Si(001), as the mean of 10 stacks", "method": "A stack is periodic, with two abrupt interfaces on Si(001), and has no native oxide, interlayer, hydrogen or fixed charge. The insulator has just enough extra anions to take the electrons of the faces' cut bonds. The insulator was melted and quenched between the faces by the learned potential PET-MAD, with every mass set to 25 u, under restraints that keep the channel whole, its back bonds free of anions, the anions apart and the film unpolarised. Then r²SCAN relaxed it for up to about eight steps at one k-point, with the channel's inner planes held, and lined up the two sides by the potentials at their atoms. The insulator's edges are medians over 6 cells of the glass alone, which PET-MAD quenched and r²SCAN relaxed. They are from PBE0 with 1/ε∞ of exact exchange, in one snapshot of PET-MAD's zero-point and 300 K vibrations. The channel's edges are HSE06's at r²SCAN's lattice, with the valence edge raised as spin–orbit coupling raises r²SCAN's. The code is our DFT code, but for the channel's lattice and spin–orbit shift and the glass's ε∞, which are VASP's. The optical permittivity is from r²SCAN in VASP.", "check_against_measurements": {"summary": "This method failed its check, against internal photoemission from one group on 12 channels and photoemission from seven groups on silicon. Between channels, a change in the insulator's conduction edge over the channel's valence edge was 0.68 eV off (root mean square), where 0.5 was allowed and predicting no change gives 0.70. A change of insulator was 0.69 eV off for electrons, against 0.64, and 0.87 for holes, against 0.92. Without silica, both were about twice as far off as predicting no change. Against internal photoemission, the conduction edges of insulators other than silica lay 0.5 eV too low on silicon, on average, and 0.5 eV too high on germanium. Barriers for holes were 0.7 eV too high on average, and Al₂O₃'s and HfO₂'s on silicon 0.9 to 2.3 eV too high. Nine of the alloy channels weren't compared, SiGe among them. The channel's gap, which the barrier for electrons subtracts, is unchecked, as are the density, the permittivity and the bonds.", "properties": {}}, "caveats": ["The potential feels no long-range field, and it sets where the ions near the interface end up, and so the interface's dipole. Melting eight pairs again in r²SCAN moved their mean barriers by up to 0.7 eV, and the standard errors leave that out.", "A stack has a gap if r²SCAN gives it over 0.3 eV at its one k-point. The others are averaged in, and the mean is unsound if they are the majority.", "By our own rule, a cell is partly crystallised if its cations' strongest Bragg peak is over half a perfect crystal's. Glassy ones have 0.15 to 0.4 of it, and some lie between.", "The hybrid's gaps of these glasses can miss those of real films by about 2 eV either way. Silica's is 9.9 eV against a measured 8.9 (Afanas'ev and Stesmans, 2000)."], "percent_of_stacks_with_a_gap": 20.0, "channel_gap_ev": 1.117, "values": {"electron_barrier_ev": null, "hole_barrier_ev": null, "insulator_gap_ev": 3.499, "density_g_cm3": 6.025, "optical_permittivity": 4.207}, "standard_errors_of_sampling": {"electron_barrier_ev": 0.082, "hole_barrier_ev": 0.077, "insulator_gap_ev": 0.063, "density_g_cm3": 0.079, "optical_permittivity": 0.051}, "standard_deviation_between_stacks_ev": 0.199, "with_the_glass_edges_from": {"r2scan": {"electron_barrier_ev": null, "hole_barrier_ev": null}, "hse06": {"electron_barrier_ev": null, "hole_barrier_ev": null}, "dielectric_dependent_pbe0_at_rest": {"electron_barrier_ev": null, "hole_barrier_ev": null}}, "partly_crystallised_but_counted_with_the_rest": {"stacks": "0 of 10", "cells_of_the_glass": "0 of 6"}, "definitions": "The barrier for holes is the channel's valence edge less the insulator's, and that for electrons is the insulator's conduction edge less the channel's. By our own rule, the glass's valence edge passes over one filled level for every 20 anions, which in oxides usually puts it 0.2 to 0.7 eV under the highest, and with nitrogen can put it further. Its conduction edge passes over up to as many empty levels that are spread over fewer than ten atoms.", "notes_on_the_results": {"why_null": "Most of this design's stacks have no gap, so charge can cross their interfaces and pin the line-up. The mean barriers are left null, as are those of each stack with no gap."}, "run_times": ["r²SCAN and HSE06 on the channel's crystal in our DFT code (8 atoms): 26 s on 16 vCPUs (Intel Xeon).", "melt, quench and vibrations of the glass with PET-MAD, 6 runs (108 atoms): 2,076 to 2,560 s each on 4 vCPUs (AMD EPYC).", "r²SCAN relaxation of the glass in our DFT code, 6 runs (108 atoms): 312 to 765 s each on 16 vCPUs (AMD EPYC, Intel Xeon).", "levels of the glass in our DFT code, once with HSE06 and twice with dielectric-dependent PBE0, 6 runs (108 atoms): 258 to 495 s each on 16 vCPUs (AMD EPYC).", "melt and quench of the insulator on the channel with PET-MAD, 10 runs (228 atoms): 718 to 1,462 s each on 16 vCPUs (AMD EPYC, Intel Xeon).", "r²SCAN relaxation of the stack in our DFT code, 10 runs (228 atoms): 144 to 581 s each on 16 vCPUs (AMD EPYC, Intel Xeon)."]}